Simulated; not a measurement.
{"formula": "U2O2Cl5", "space_group": "Cmmm", "property": "altermagnetism and spin splitting", "method": {"name": "r²SCAN+U (U = 1 eV on uranium)", "program": "dft", "known_error": "Its classing of a given order agreed with a second analysis for all 137 antiferromagnets in our tests, so it is as sure as the calculated order and structure."}, "notes": ["These values belong to the calculated collinear order, which may well not be the real one, and another order would have others.", "The values leave out spin–orbit coupling.", "The remaining notes are on the crystal's structure and ground state.", "A real form can lie above another if it is made at high pressure or temperature. DFT can also misrank two forms, as r²SCAN puts rutile above anatase, and hcp Co above bcc.", "The moments on uranium are the spins alone, without the orbital moment, which opposes the spin and is usually as large or larger. The real moments on uranium, and their order, may be quite different, or they may vanish.", "In our tests on UO₂, CeO₂ and CeF₃, the gap in r²SCAN+U was about 1 to 3 eV too narrow (against the measured gaps in Chen and Kaltsoyannis, J. Phys. Chem. C 126, 11426, 2022; Lukens et al., Chemical Science, 2023; and Itoh et al., Journal of Luminescence, 2009).", "r²SCAN+U can choose the wrong magnetic order, or give one to a crystal that really has none."], "caution": "The crystal's structure or ground state is in some doubt; see the notes after the results.", "structure": {"cell": {"a": 8.469, "b": 13.901, "c": 4.114}, "sites": [["U", "4i", 0, 0.1991, 0], ["O", "4j", 0, 0.1993, 0.5], ["Cl", "2a", 0, 0, 0], ["Cl", "8p", 0.1892, 0.3602, 0]], "relaxed_in": "r²SCAN+U (U = 1 eV on uranium)", "starting_structure": "a calculated one from the Materials Project"}, "values": {"is_altermagnet": false, "largest_spin_moment_within_a_sphere_μB": 1.27}, "ground_state": {"method": "r²SCAN+U", "program": "dft", "energy_above_hull_meV_per_atom": 28, "magnetic_order": "antiferromagnetic"}, "notes_on_the_results": {"notes": ["In the calculated order, spins are opposed in all of the U–U pairs at 4.11 Å and in half at 4.47 Å. The real crystal's pattern can be another.", "It isn't an altermagnet, since a translation takes one spin's atoms to the other's, which makes the two spins' bands the same at every k-point. None of the orders that were searched is one.", "The remaining notes are on the crystal's structure and ground state.", "The crystal lies 28 meV per atom above another structure of this formula, one from our own calculations in space group C2/m.", "An order of the f orbitals shifts atoms by up to 0.04 Å, which is averaged out in the structure that is given."]}}